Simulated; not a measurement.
{"formula": "Ce2Fe2O3S2", "space_group": "I4/mmm", "property": "magnetic moments under pressure", "method": {"name": "r²SCAN, from cells of slightly less and more volume with the shape and atoms relaxed, at 0 K", "program": "dft", "known_error": "In our tests of r²SCAN on three strongly magnetic metals, the net moment's fall with pressure was within 12% of the measured one in two of them, but three times too small in YFe₂, and in 29 crystals whose d ln m/d ln V was 1 or more, another meta-GGA found no magnetic order in half, and typically differed by a factor of two in the rest."}, "notes": ["The remaining notes are on the crystal's structure and ground state.", "r²SCAN leaves the 4f electron of trivalent Ce at the Fermi level, which can make an insulator a metal. A partly filled 4f shell has several states in r²SCAN, and a calculation can end in one that is up to 0.1 eV per atom above the lowest.", "Without a U, r²SCAN can turn an insulating oxide or halide with moments into a metal.", "r²SCAN can give a metal moments that are too large, or that the real one lacks, and can choose the wrong order.", "r²SCAN puts the magnetic metals Cr, Fe and Co too low in energy beside many of their compounds, so this crystal's energy above the hull may be too high."], "caution": "Some of these results are doubtful; see the notes after them.", "values": {"log_moment_slope_with_log_volume": 0.34, "hydrostatic_bulk_modulus_GPa": 86.2}, "structure": {"cell": {"a": 3.996, "c": 17.335}, "sites": [["Ce", "4e", 0, 0, 0.1792], ["Fe", "4c", 0, 0.5, 0], ["O", "2a", 0, 0, 0], ["O", "4d", 0, 0.5, 0.25], ["S", "4e", 0, 0, 0.4042]], "relaxed_in": "r²SCAN", "starting_structure": "a calculated one from the Materials Project"}, "ground_state": {"method": "r²SCAN", "program": "dft", "energy_above_hull_meV_per_atom": 67, "magnetic_order": "ferrimagnetic"}, "notes_on_the_results": {"notes": ["With 2% less and more volume (steps of 0.02 in ln V), and the shape and atoms relaxed, in the same magnetic order, the pressure changes by +1.82 and −1.63 GPa, which is a bulk modulus of 86.2 GPa. Each 1% of volume changes a by 0.17% and c by 0.65%.", "The integral of the spin density's size, which is 1.06 μB per atom, changes by −0.64% when squeezed and by +0.71% when stretched, so d ln m/d ln V is 0.34. The net moment doesn't change.", "Its elastic constants didn't settle whether the structure is mechanically stable, and these results are for it with its symmetry kept.", "The remaining notes are on the crystal's structure and ground state.", "A distortion to a lower symmetry shifts atoms by up to 0.04 Å, which is averaged out in the structure that is given."]}, "run_times": {"this_property": ["r²SCAN relaxation in a fixed cell, 7 runs (18 atoms, 405 k-points, spin-polarised): from 4.6 min (1 step) to 27 min (5 steps) on 16 vCPUs, summing to 2.0 h."]}}